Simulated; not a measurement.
{"material": "amorphous Si₅₅Al₂₇B₁₁Ti₇ oxide", "nominal_atomic_percent": {"Al": 9.61, "B": 3.91, "O": 64.41, "Si": 19.57, "Ti": 2.49}, "how_its_cells_were_made": "The learned potential PET-MAD-S 1.6 cooled 6 melts of about 101 atoms (starting temperature 4200 to 4500 K) at 120 K/ps, with its pressure corrected to DFT's, to 45% of their starting temperature, and then to 300 K in a few ps. VASP, in r²SCAN+rVV10 without spin, then relaxed each glass's atoms and volume at 0 K. Springs kept the hot anions from pairing. So fast a quench leaves more disorder than a real glass has, and the composition may really crystallise or unmix.", "cell": "Number 5 of 6. One cell's values scatter about the glass's.", "atoms_in_the_cell": {"Al": 10, "B": 4, "O": 65, "Si": 20, "Ti": 2}, "structure": {"method": "A learned potential's quench, last relaxed in r²SCAN+rVV10 by our DFT code.", "cubic_cell_side_angstrom": 10.715, "positions_angstrom": {"Al": [[2.38, 8.28, 3.38], [6.72, 7.33, 6.43], [7.77, 4.1, 5.32], [5.14, 2.55, 6.52], [3.35, 1.17, 8.78], [8.38, 4.36, 2.19], [0.01, 2.79, 2.79], [4.74, 4.55, 10.64], [0.55, 4.07, 8.43], [5.82, 3.99, 3.61]], "B": [[2.75, 3.05, 6.9], [0.73, 6.35, 4.97], [7.35, 10.32, 3.8], [6.59, 3.46, 8.89]], "O": [[5.05, 9.36, 0.52], [7.68, 0.79, 3.23], [3.91, 5.61, 6.66], [9.82, 1.72, 7.57], [6.21, 3.77, 10.11], [6.25, 2.96, 2.3], [2.49, 8.9, 1.65], [4.13, 5.2, 9.19], [2.91, 7.02, 10.55], [9.65, 7.32, 2.49], [6.0, 7.14, 4.87], [6.23, 10.23, 4.57], [0.81, 9.24, 7.86], [1.53, 3.41, 7.14], [3.65, 3.42, 0.61], [0.92, 6.2, 1.12], [9.63, 7.48, 7.24], [10.16, 6.0, 5.1], [6.63, 0.88, 0.89], [1.78, 1.57, 9.54], [5.34, 6.18, 0.67], [6.1, 3.36, 5.25], [2.17, 0.97, 4.68], [1.24, 9.39, 4.04], [9.24, 9.13, 9.13], [3.06, 7.97, 7.64], [10.45, 0.42, 5.49], [4.09, 7.62, 2.76], [7.92, 5.73, 6.21], [10.25, 3.18, 9.59], [10.0, 4.88, 7.58], [8.02, 0.45, 6.18], [1.18, 2.65, 1.34], [7.66, 2.7, 8.56], [3.03, 10.65, 7.6], [1.5, 5.02, 9.49], [6.01, 6.59, 7.82], [7.06, 7.46, 2.08], [4.76, 0.89, 9.73], [0.08, 1.04, 3.06], [4.62, 5.24, 3.61], [0.39, 7.35, 9.56], [3.72, 2.59, 7.77], [9.32, 1.03, 10.09], [6.7, 9.01, 6.82], [1.19, 6.63, 3.64], [8.57, 9.26, 0.98], [3.41, 7.5, 4.94], [7.42, 7.49, 10.19], [1.12, 3.37, 4.06], [3.02, 0.75, 1.17], [2.62, 9.55, 9.88], [5.56, 0.9, 6.72], [6.92, 10.03, 9.63], [5.86, 3.92, 7.71], [0.63, 10.54, 0.57], [3.39, 2.59, 3.01], [3.38, 3.04, 5.61], [7.91, 5.29, 0.85], [1.46, 6.48, 6.1], [7.51, 4.7, 3.68], [8.95, 2.82, 5.36], [10.12, 4.67, 2.58], [8.19, 9.24, 3.62], [8.78, 2.64, 1.9]], "Si": [[7.32, 1.78, 2.02], [2.44, 2.52, 4.33], [8.04, 9.01, 10.16], [2.85, 2.37, 1.47], [0.04, 6.17, 2.43], [6.96, 6.56, 0.72], [4.71, 6.78, 4.04], [8.41, 8.35, 2.31], [2.38, 9.36, 8.24], [1.43, 6.36, 10.3], [4.98, 5.4, 7.9], [9.13, 2.15, 8.95], [10.39, 8.27, 8.45], [2.98, 6.92, 6.43], [0.77, 0.22, 4.26], [5.78, 0.0, 10.54], [2.17, 10.16, 0.63], [6.56, 10.48, 6.17], [9.31, 1.39, 6.07], [9.49, 6.0, 6.62]], "Ti": [[0.37, 1.52, 10.61], [4.11, 7.86, 0.85]]}}, "density": {"method": "The volume that VASP's r²SCAN+rVV10 gave after the learned potential's quench.", "known_error": "It was 4% from the measured density (root mean square) in 45 oxide glasses and dense films.", "g_per_cm3": 2.71}, "thermal_conductivity": {"method": "Calculated by the harmonic theory of Allen and Feldman, in r²SCAN+rVV10 without spin, by our plane-wave PAW DFT code. That relaxed the cell's atoms again at its volume, to 0.003 eV/Å, and found its force constants by perturbation theory, at 500 eV and Γ. They were interpolated to 4×4×4 wavevectors, with the long-ranged forces of the Born charges. A mode's diffusivity sums its couplings to the others by the heat flux, and we gave that sum's delta function a Gaussian's standard deviation of 1.5 meV, which is four spacings of the lower half of the modes. The modes have Bose–Einstein statistics, and the structure is frozen at every temperature. Anharmonicity, the long free paths of sound waves, any electrons' heat and a film's interfaces are left out.", "known_error": "It usually reads low, and it failed its check on films. For about 55 bulk oxide glasses at room temperature, it gave a median 0.8 of the measured value, and 0.65 to 1.1 for eight in ten. About a quarter of those were measured as diffusivities, which we multiplied by our own heat capacities. For 19 oxide and nitride films the median was 0.8 too, but that range was 0.5 to 1.6, and it predicted the changes between one laboratory's films no better than assuming none. In–Zn and In–Ga–Zn oxides read 0.45 to 0.75, and no oxide of Hf or Zr could be checked. Other temperatures are nearly unchecked, and the cold values can be much lower still, as Si₃N₄'s was at 100 K.", "at_300_k_w_per_m_k": 1.01, "along_x_y_and_z_at_300_k_w_per_m_k": [1.04, 1.03, 0.966], "by_temperature_w_per_m_k": {"100 K": 0.473, "150 K": 0.677, "200 K": 0.824, "250 K": 0.93, "300 K": 1.01, "400 K": 1.12, "500 K": 1.18, "600 K": 1.22}}, "dielectric_response": {"method": "Perturbation theory in r²SCAN+rVV10 by our DFT code, on a shifted 2×2×2 mesh, with the ions' part from the harmonic modes at Γ. One soft mode can dominate that part in a cell.", "known_error": "These weren't themselves checked against measurements. In 356 oxide cells both constants were a median 2% above those of a method in VASP, whose static constant erred by about 25% against measured oxides. That one was 1.6 to 1.8 times too high for five of nine films with much La or Zr, and only 0.4 to 0.6 of the four highest measured constants, those of Nb₂O₅, SrTa₂O₆, LaLuO₃ and a bismuth borate.", "electronic_dielectric_constant": 2.6, "static_dielectric_constant": 6.0, "mean_born_charges_e": {"Al": 2.85, "B": 2.22, "O": -1.71, "Si": 3.29, "Ti": 3.88}}, "run_times": ["r²SCAN+rVV10 relaxation, perturbation theory with a field and Allen–Feldman sums in our DFT code (101 atoms): 412 s on 16 vCPUs (AMD EPYC)."]}